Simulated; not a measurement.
{"formula": "Na5AmO4", "space_group": "Immm", "property": "magnetic ground state among collinear orders", "method": {"name": "r²SCAN", "program": "dft", "known_error": "On compounds of Ce, Yb and the actinides in our tests, it told rightly whether a magnet has a net moment or is an antiferromagnet in 29 of 41, and gave moments to 30 of 43 that have no magnetic order."}, "notes": ["The moments are spins alone, and a site's is that within a sphere whose radius is about 0.4 of its atom's shortest bond.", "A label such as O1 counts that element's sites, in the structure's order.", "The values with spin–orbit coupling rest on a further run, with no atom moved and the spins started along c. All the others leave it out.", "The polarisation is averaged over about 0.1 eV.", "Nearly all the compounds of Am from which the hull is built are copies of like elements' compounds, so a missing competing phase is likelier than usual.", "A partly filled 5f shell has several states in r²SCAN, and a calculation can end in one that is up to 0.1 eV per atom above the lowest, with another gap and another ranking of the magnetic orders. In our tests against measurement, r²SCAN bound trivalent americium too weakly, by about 0.8 eV for each Am atom, and tetravalent by 0.4. So it can make americium divalent where it really isn't.", "The moments on americium are the spins alone, without the orbital moment. In trivalent americium, the usual kind, the orbital moment cancels the spin, so americium may really have no moment.", "r²SCAN can give a metal moments that are too large, or that the real one lacks, and can choose the wrong order."], "caution": "Some of these results are doubtful; see the notes after them.", "structure": {"cell": {"a": 3.604, "b": 6.326, "c": 13.052}, "sites": [["Na", "2a", 0, 0, 0], ["Na", "8l", 0, 0.2333, 0.3245], ["Am", "2d", 0.5, 0, 0.5], ["O", "4h", 0, 0.2407, 0.5], ["O", "4j", 0.5, 0, 0.309]], "relaxed_in": "r²SCAN", "starting_structure": "a guess, made by putting other elements into another crystal's structure, with its cell estimated from like compounds, by learned potentials and a fit to DFT's volumes"}, "values": {"magnetic_order": "ferromagnetic", "kind_of_order_is_decided_in_this_method": false, "net_moment_μB_per_formula_unit": 6.0, "magnetisation_T": 0.47, "site_moments_μB": {"Am": 5.43, "O1": -0.05}, "spin_polarisation_at_fermi_level_percent": 95, "with_spin_orbit": {"sizes_of_spin_moments_μB": {"Am": 5.22}, "net_spin_moment_μB_per_formula_unit": 5.81}, "without_it_on_the_same_k_points": {"sizes_of_spin_moments_μB": {"Am": 5.43}, "net_spin_moment_μB_per_formula_unit": 6.0}, "list_of_orders": [{"order": "spins opposed in none of the Am–Am pairs at 3.60 Å, all at 6.33 Å and half at 7.47 Å", "energy_meV_per_magnetic_atom": -0.2}, {"order": "spins opposed in none of the Am–Am pairs at 3.60 Å, half at 6.33 Å and 1/4 at 7.47 Å", "energy_meV_per_magnetic_atom": -0.1}, {"order": "spins opposed in none of the Am–Am pairs at 3.60 Å, half at 6.33 Å and 3/4 at 7.47 Å", "energy_meV_per_magnetic_atom": -0.1}, {"order": "parallel spins", "energy_meV_per_magnetic_atom": 0}, {"order": "spins opposed in all of the Am–Am pairs at 3.60 Å, half at 6.33 Å and half at 7.47 Å", "energy_meV_per_magnetic_atom": 10.6}]}, "ground_state": {"method": "r²SCAN", "program": "dft", "energy_above_hull_meV_per_atom": 42}, "notes_on_the_results": {"notes": ["By their coarse meshes of k-points, the list's energies can be several meV off.", "The magnetic order is undecided, since the lowest states are too close to rank with confidence. One of them has opposed spins and no net moment, and the values are for another.", "No state is clearly lower than this one, of those found from 11 collinear starts. The list's distances and energies, per Am, are from rougher runs with fewer k-points, on the structure relaxed from parallel spins. With the full k-points, and relaxed only where that promised a gain, the best other state lies 0.2 meV per Am lower. That is so slight that parallel spins are shown by convention. The list leaves out further states, from +0.3 up.", "The minority spin has a gap of 2.61 eV, with the Fermi level within 0.05 eV of its upper edge. r²SCAN puts the filled 5f levels of americium too high and the empty ones too low, which can close a gap, and then makes its magnetic order and spin polarisation unreliable. Such salts are usually insulators, so the real crystal may well have a gap.", "Spin–orbit coupling takes the ground state's density of states at the Fermi level from 0.03 to 0.05 per eV per atom."]}}